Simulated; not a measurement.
{"formula": "Li2PbCeCl8", "space_group": "P-1", "property": "electric field gradients and quadrupole couplings", "method": {"name": "r²SCAN+rVV10", "program": "dft", "known_error": "In our tests on 74 crystals, 83 quadrupole couplings of various elements lay typically 10% from the measured ones, and within 25% four times in five, though small ones can be far off."}, "notes": ["The gradients are for atoms at rest. Vzz is the tensor's principal value of largest size. A coupling is the size of eQVzz/h, for the isotope's tabulated quadrupole moment Q (Stone, IAEA, INDC(NDS)-0833, 2021). A site's number counts its element's sites in the structure's order.", "Spin–orbit coupling is left out, which can move the gradients at and beside Pb and Ce. In our tests it moved some heavy elements' by next to nothing, and Bi's in Bi₂Se₃ by over half.", "We haven't compared a gradient at Pb with measurement, so the known error doesn't cover it."], "caution": "Some of these results are doubtful; see the notes after them.", "structure": {"cell": {"a": 6.277, "b": 6.515, "c": 8.507, "alpha": 71.68, "beta": 90.36, "gamma": 79.2}, "sites": [["Li", "2i", 0.4573, 0.3568, 0.1738], ["Pb", "1a", 0, 0, 0], ["Ce", "1b", 0, 0, 0.5], ["Cl", "2i", 0.1183, 0.234, 0.6727], ["Cl", "2i", 0.0985, 0.2642, 0.2059], ["Cl", "2i", 0.3841, 0.7513, 0.5512], ["Cl", "2i", 0.4225, 0.7361, 0.0587]], "relaxed_in": "r²SCAN+rVV10", "starting_structure": "a calculated one from the Alexandria database"}, "values": {"sites": {"Li": {"Vzz_1e21_V_per_m2": 0.086, "asymmetry": 0.42, "isotope": "7Li", "quadrupole_coupling_size_MHz": 0.083, "highest_NQR_line_MHz": 0.043}, "Pb": {"Vzz_1e21_V_per_m2": -19.6, "asymmetry": 0.82}, "Ce": {"Vzz_1e21_V_per_m2": 9.98, "asymmetry": 0.27}, "Cl1": {"Vzz_1e21_V_per_m2": -5.5, "asymmetry": 0.64, "Vzz_axis": "at 88° to its shortest bond (to Ce)", "isotope": "35Cl", "quadrupole_coupling_size_MHz": 10.9, "highest_NQR_line_MHz": 5.79}, "Cl2": {"Vzz_1e21_V_per_m2": -4.63, "asymmetry": 0.19, "Vzz_axis": "at 56° to its shortest bond (to Li)", "isotope": "35Cl", "quadrupole_coupling_size_MHz": 9.16, "highest_NQR_line_MHz": 4.61}, "Cl3": {"Vzz_1e21_V_per_m2": 4.07, "asymmetry": 0.74, "Vzz_axis": "at 53° to its shortest bond (to Li)", "isotope": "35Cl", "quadrupole_coupling_size_MHz": 8.04, "highest_NQR_line_MHz": 4.37}, "Cl4": {"Vzz_1e21_V_per_m2": 4.93, "asymmetry": 0.32, "Vzz_axis": "at 59° to its shortest bond (to Li)", "isotope": "35Cl", "quadrupole_coupling_size_MHz": 9.74, "highest_NQR_line_MHz": 4.95}}}, "ground_state": {"method": "r²SCAN+rVV10", "program": "dft", "energy_above_hull_meV_per_atom": 61, "magnetic_order": "none"}, "notes_on_the_results": {"notes": ["By Löwdin's projections, Cl1's p orbital along the axis of Vzz holds 1.86 electrons, and the two across it 1.74 each on average; Cl2's p orbital along the axis of Vzz holds 1.89 electrons, and the two across it 1.78 each on average; Cl4's p orbital along the axis of Vzz holds 1.80 electrons, and the two across it 1.93 each on average. These counts move charge from anions to cations, so they compare only between sites with like neighbours, and to about 0.03 electron. In our tests an imbalance of under 0.2 electron followed the gradient poorly.", "Where the asymmetry is near 1, Vzz's sign and axis say little.", "The remaining notes are on the crystal's structure and ground state.", "Spin–orbit coupling narrows the gap in r²SCAN+rVV10 little, if at all. In our tests on such compounds of Pb, Bi or Po, that gap was typically 20 to 30% narrower than HSE06's, which may itself be too wide."]}, "run_times": {"this_property": ["r²SCAN+rVV10 single point with electric field gradients (12 atoms, 120 k-points): 23 s on 16 vCPUs (Intel Xeon).", "r²SCAN+rVV10 single point (12 atoms, 120 k-points): 34 s on 16 vCPUs (Intel Xeon).", "Together these used 15 vCPU-minutes."]}}